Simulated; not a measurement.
{"formula": "Tl4YCl7", "space_group": "C2/m", "property": "Bader charges", "method": {"name": "r²SCAN+rVV10, with Bader's analysis of the density", "program": "our DFT code", "known_error": "In our tests on over 100 crystals, our DFT code's and VASP's mean charges of an element differed by 0.01 e in the median, and by about 0.3 e at most, in perchlorates, where our DFT code's match a calculation with all the electrons."}, "notes": ["Sites are numbered by element in the order of the structure's list, and are given only where an element's atoms differ by 0.05 e or more.", "A Bader charge is not an oxidation state: in a salt it's usually smaller, and in an alloy it also counts how the atoms share the space.", "Our own script averages the atoms' charges, and gives any maximum of the density on a bond between two like atoms of a non-metal or metalloid to those atoms.", "The values leave out spin–orbit coupling.", "The remaining notes are on the crystal's structure and ground state.", "The gap of a halide in r²SCAN+rVV10 is typically 25 to 35% too narrow, by our tests.", "With spin–orbit coupling a gap in r²SCAN+rVV10 is usually too narrow, so it needn't be nearer the real one than the gap without."], "caution": "The crystal's structure or ground state is in some doubt; see the notes after the results.", "values": {"mean_charges_e": {"Tl": 0.74, "Y": 2.17, "Cl": -0.73}, "charges_of_unlike_sites_e": {"Cl1": -0.77, "Cl2": -0.75, "Cl3": -0.75, "Cl4": -0.68}, "mean_basin_volumes_Å3": {"Tl": 31.7, "Y": 13.6, "Cl": 31.8}}, "structure": {"cell": {"a": 19.876, "b": 5.243, "c": 7.209, "beta": 104.93}, "sites": [["Tl", "4i", 0.3042, 0, 0.7767], ["Tl", "4i", 0.4169, 0, 0.3673], ["Y", "2a", 0, 0, 0], ["Cl", "2b", 0, 0.5, 0], ["Cl", "4i", 0.0752, 0, 0.3545], ["Cl", "4i", 0.1174, 0, 0.8949], ["Cl", "4i", 0.2733, 0, 0.338]], "relaxed_in": "r²SCAN+rVV10", "starting_structure": "a calculated one from the Alexandria database"}, "ground_state": {"method": "r²SCAN+rVV10", "program": "our DFT code", "energy_above_hull_meV_per_atom": 62, "magnetic_order": "none"}, "notes_on_the_results": {"notes": ["The remaining notes are on the crystal's structure and ground state.", "The crystal's strongest bonds, judged by their lengths, formed layers before its relaxation, and now form a three-dimensional network."]}, "run_times": {"this_property": ["Our DFT code, r²SCAN+rVV10 single point with Bader charges (12 atoms, 135 k-points): 16 s on 16 vCPUs (Intel Xeon)."]}}